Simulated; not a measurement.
{"property": "binding energies and charge levels of a defect pair", "host": "monoclinic HfO₂", "formula": "HfO2", "space_group": "P2_1/c", "defect": "Mg on a site of Hf next to Si on a site of Hf", "symbol": "Mg_Hf–Si_Hf", "method": "The defects' values and the gaps are calculated by DFT, and not measured. The main ones are the hybrid HSE06's, with PBE0's and r²SCAN's beside them where those were obtained. The program is the DFT code, a plane-wave PAW code, at 420 eV, with one mean-value k-point in each supercell. In every functional the cell is held at r²SCAN's lattice, and the host's sites and the distances between them are r²SCAN's. At each charge r²SCAN relaxed many starts in the small cell (sites, bonds made or broken, spins and random moves), and the best of those in the main cell. HSE06 then relaxed the best few at the charges that might be stable, with further starts where a carrier might settle on one atom. PBE0, whose gap is wider, relaxed HSE06's lowest states again. Charged cells have Kumagai and Oba's correction (Phys. Rev. B 89, 195205), by our own code, with the static permittivity. Band edges are the perfect crystal's in the same functional, a hybrid's from a coarse mesh plus r²SCAN's change to a fine one, and they aren't shifted to the measured gap. As a check of the size, r²SCAN's lowest structures were relaxed again in the large cell. There is no spin–orbit coupling, dispersion term or vibrational energy. Each run's spin is collinear and fixed. Open shells with no net spin were tried only on dangling bonds in a covalent crystal, or where some moments had turned over by themselves. Holes on separate anions were mostly tried only with parallel spins, so their net spin is undecided.", "known_error": "Against 60 measured levels of pairs, most of them in Si and none a deep one in an oxide, this method's HSE06 missed by 0.09 eV on average and by at most 0.42, so close levels or spins may be in the wrong order, and 14 of the 60 came out metastable or at or beyond a band's edge. Against 18 measured binding energies HSE06 missed by 0.21 eV on average and by at most 0.74, nearly always binding too strongly. Other functionals' values weren't checked against measurements. Levels in wide-gap oxides and nitrides are probably less sure, since they move with the share of exact exchange. The large cell moved about 95% of r²SCAN's levels and bindings by 0.09 eV or less, though it tends to move a layered host's further. Searching 61 defects again, with three times the random moves, found a lower state in HSE06 for 5 of them, by 0.2 to 0.5 eV, and at 7 of 183 stable charges.", "definitions": "The two parts are nearest neighbours of their kinds of site, and an interstitial lies beside its partner or on an atom beside it. A binding energy is the separate parts' energy less the pair's, so it's positive where they attract. At a fixed charge the parts share it in the cheapest way that their counted states allow, which may leave a hole (h⁺) or an electron (e⁻) to the crystal. At a given Fermi level each has its own stable charge, and electrons come and go at that level. A neutral defect is the lowest of its neutral state and its charged ones with their carriers given to the crystal, at the band's edge or self-trapped. Each charge has the lowest sites, shape and spin that were found for it, so a level may join states on unlike sites. Levels are thermodynamic. Stable charges, structures and unlabelled values are HSE06's. A level at or just beyond an edge is of a localised state, and may lie inside the real gap, above all where HSE06's is too narrow. Another functional's values are for the same charges, from its own valence band, and may lie outside its own gap. They're left out where no such state was obtained in it, or its lowest isn't counted. A state isn't counted if a carrier has over 30% of its weight spread on the far half of the atoms, so shallow, hydrogen-like levels are missing, and such a donor or acceptor shows as charged across the gap. Nor is one in which the host breaks down at an extreme charge, by joining its anions with more holes than the parts bring or by further atoms leaving their sites, though most that have a milder charge's shape do count, as do most pairs with v_O at +2. Such states weren't searched in full. A state's energy is its cell's less the perfect cell's, with its electrons exchanged at the valence band's top and no reservoir for its atoms. Its nearest atoms are in Å from its middle. An atom's moment is the spin in its share of the cell, which can be a neighbour's dangling bond's. A small v is a vacancy.", "notes_with_values_in_HSE06_unless_they_name_another_method": ["Some of these results are doubtful; see the notes after them."], "band_gap_eV": {"HSE06": 5.69, "PBE0": 6.45, "r2SCAN": 4.59}, "binding_energies": {"at_fixed_charge": [{"reaction": "Mg_Hf(0) + Si_Hf(+1) → Mg_Hf–Si_Hf(+1)", "binding_eV": {"HSE06": 1.24, "r2SCAN": 1.2}}, {"reaction": "Mg_Hf(0) + Si_Hf(0) → Mg_Hf–Si_Hf(0)", "binding_eV": {"HSE06": 1.21, "PBE0": 1.21, "r2SCAN": 1.23, "r2SCAN_in_the_large_cell": 1.19}}, {"reaction": "Mg_Hf(-2) + Si_Hf(0) → Mg_Hf–Si_Hf(-2)", "binding_eV": {"HSE06": 0.6, "PBE0": 0.6, "r2SCAN": 0.55, "r2SCAN_in_the_large_cell": 0.56}}, {"reaction": "Mg_Hf(-2) + Si_Hf(-1) → Mg_Hf–Si_Hf(-3)", "binding_eV": {"HSE06": 0.28, "PBE0": 0.29, "r2SCAN": 0.27, "r2SCAN_in_the_large_cell": 0.24}}, {"reaction": "Mg_Hf(-2) + Si_Hf(-2) → Mg_Hf–Si_Hf(-4)", "binding_eV": {"HSE06": -0.33, "PBE0": -0.33, "r2SCAN": -0.3, "r2SCAN_in_the_large_cell": -0.35}}], "by_fermi_level_in_HSE06": [{"fermi_level": "the host's own trapped hole's", "reaction": "Mg_Hf(+2) + Si_Hf(+1) + 2 e⁻ → Mg_Hf–Si_Hf(+1)", "doubt": "Undecided, since in HSE06 it would move by -0.9 eV with the rearranged states that aren't counted.", "binding_eV": {"HSE06": 0.69}}, {"fermi_level": "mid-gap", "reaction": "Mg_Hf(-2) + Si_Hf(0) → Mg_Hf–Si_Hf(-2)", "binding_eV": {"HSE06": 0.6}}, {"fermi_level": "the conduction band's bottom", "reaction": "Mg_Hf(-2) + Si_Hf(-2) → Mg_Hf–Si_Hf(-4)", "binding_eV": {"HSE06": -0.33}}], "between_neutral_defects_in_HSE06": {"binding_eV": {"HSE06": 1.21}, "with_their_carriers_in_the_crystal": []}}, "stable_charges_in_HSE06": [1, 0, -2, -3, -4], "charge_transition_levels": [{"transition": "(+1/0)", "above_valence_band_eV": {"HSE06": 0.73, "r2SCAN": 0.08}, "below_conduction_band_in_HSE06_eV": 4.96}, {"transition": "(0/-2)", "above_valence_band_eV": {"HSE06": 1.63, "PBE0": 2.01, "r2SCAN": 0.82, "r2SCAN_in_the_large_cell": 0.8}, "below_conduction_band_in_HSE06_eV": 4.06}, {"transition": "(-2/-3)", "above_valence_band_eV": {"HSE06": 5.02, "PBE0": 5.41, "r2SCAN": 4.17, "r2SCAN_in_the_large_cell": 4.24}, "below_conduction_band_in_HSE06_eV": 0.66}, {"transition": "(-3/-4)", "above_valence_band_eV": {"HSE06": 5.61, "PBE0": 6.01, "r2SCAN": 4.9, "r2SCAN_in_the_large_cell": 4.92}, "below_conduction_band_in_HSE06_eV": 0.08}], "levels_of_metastable_charges_between": [{"transition": "(0/-1)", "above_valence_band_eV": {"HSE06": 1.93, "r2SCAN": 0.94}, "below_conduction_band_in_HSE06_eV": 3.76}, {"transition": "(-1/-2)", "above_valence_band_eV": {"HSE06": 1.33, "r2SCAN": 0.69}, "below_conduction_band_in_HSE06_eV": 4.36}], "parts_alone": {"Mg_Hf": {"stable_charges_in_HSE06": [2, 1, 0, -2], "charge_transition_levels": [{"transition": "(+2/+1)", "above_valence_band_eV": {"HSE06": 0.16, "PBE0": 0.54}, "below_conduction_band_in_HSE06_eV": 5.53}, {"transition": "(+1/0)", "above_valence_band_eV": {"HSE06": 0.61, "PBE0": 0.99}, "below_conduction_band_in_HSE06_eV": 5.08}, {"transition": "(0/-2)", "above_valence_band_eV": {"HSE06": 1.32, "PBE0": 1.7, "r2SCAN": 0.48, "r2SCAN_in_the_large_cell": 0.48}, "below_conduction_band_in_HSE06_eV": 4.37}], "levels_of_metastable_charges_between": [{"transition": "(0/-1)", "above_valence_band_eV": {"HSE06": 1.61, "PBE0": 1.99, "r2SCAN": 0.58, "r2SCAN_in_the_large_cell": 0.6}, "below_conduction_band_in_HSE06_eV": 4.08}, {"transition": "(-1/-2)", "above_valence_band_eV": {"HSE06": 1.03, "PBE0": 1.42, "r2SCAN": 0.37, "r2SCAN_in_the_large_cell": 0.36}, "below_conduction_band_in_HSE06_eV": 4.66}]}, "Si_Hf": {"stable_charges_in_HSE06": [1, 0, -1, -2], "charge_transition_levels": [{"transition": "(+1/0)", "above_valence_band_eV": {"HSE06": 0.7, "PBE0": 1.07, "r2SCAN": 0.11, "r2SCAN_in_the_large_cell": 0.09}, "below_conduction_band_in_HSE06_eV": 4.99}, {"transition": "(0/-1)", "above_valence_band_eV": {"HSE06": 4.7, "PBE0": 5.1, "r2SCAN": 3.89, "r2SCAN_in_the_large_cell": 3.93}, "below_conduction_band_in_HSE06_eV": 0.98}, {"transition": "(-1/-2)", "above_valence_band_eV": {"HSE06": 4.99, "PBE0": 5.39, "r2SCAN": 4.33, "r2SCAN_in_the_large_cell": 4.33}, "below_conduction_band_in_HSE06_eV": 0.69}]}}, "states": [{"method": "HSE06", "charge": 1, "stable_for_fermi_levels_eV": [0.0, 0.73], "net_spin_μB": 1, "structure": "One O lies between the sites, with 1 O at 1.45 Å, 1 Si at 1.80 Å and 2 Hf at 2.33 to 2.86 Å. One Mg lies on a 7-fold site of Hf, with 6 O at 2.07 to 2.20 Å. One Si lies 0.55 Å from a 7-fold site of Hf, with 5 O at 1.65 to 1.82 Å. A 3-fold site of O is empty, 1.21 Å from the O, 2.27 Å from the Mg and 2.45 Å from the Si. Its largest moments, in μB, are 0.82 on O.", "energy_eV": {"HSE06": 28893.197}, "of_which_Kumagai_Oba_correction_eV": -0.309, "nearest_atoms": ["O 1.06 -0.14 0.35", "Mg -2.03 1.43 0.01", "Si 1.02 -1.65 -0.64", "O 2.21 -0.02 1.21", "O -0.51 -2.26 -0.64", "O 2.09 -2.60 -1.59", "O 0.51 -0.61 -2.01", "O 1.74 -2.49 0.80", "O -2.41 -0.05 -1.39", "O -3.42 2.59 1.03", "O -0.97 2.11 1.69", "O -2.89 -0.13 1.23", "O -0.48 2.70 -0.78", "O -2.94 2.54 -1.66", "Hf 0.65 1.13 2.25", "O 2.93 0.07 -1.53", "O -0.49 -0.43 2.86", "Hf 3.38 1.46 -0.07", "O 1.78 2.56 0.98"]}, {"method": "HSE06", "charge": 0, "stable_for_fermi_levels_eV": [0.73, 1.63], "net_spin_μB": 0, "structure": "One O lies between the sites, with 1 O at 1.45 Å, 1 Si at 1.79 Å and 2 Hf at 2.34 to 2.85 Å. One Mg lies on a 7-fold site of Hf, with 6 O at 2.05 to 2.28 Å. One Si lies 0.55 Å from a 7-fold site of Hf, with 5 O at 1.65 to 1.82 Å. A 3-fold site of O is empty, 1.22 Å from the O, 2.26 Å from the Mg and 2.46 Å from the Si.", "energy_eV": {"HSE06": 28893.925}, "of_which_Kumagai_Oba_correction_eV": 0, "nearest_atoms": ["O 1.04 -0.18 0.35", "Mg -1.98 1.51 0.00", "Si 1.00 -1.68 -0.64", "O 2.20 -0.06 1.21", "O -0.52 -2.28 -0.63", "O 2.06 -2.63 -1.58", "O 0.49 -0.64 -2.01", "O 1.72 -2.52 0.80", "O -0.62 2.88 -0.73", "O -3.43 2.57 1.04", "O -1.03 2.01 1.83", "O -2.41 -0.05 -1.39", "O -3.01 2.51 -1.66", "Hf 0.63 1.09 2.28", "O -2.91 -0.17 1.23", "O 2.91 0.04 -1.52", "O -0.49 -0.51 2.87", "O 1.73 2.50 0.99", "Hf 3.34 1.44 -0.07"], "next_state_found": {"method": "HSE06", "higher_by_eV": {"HSE06": 0.16}, "net_spin_μB": 0, "structure": "One O lies between the sites, with 1 O at 1.45 Å, 1 Si at 1.77 Å and 1 Hf at 2.33 Å. One Mg lies on a 7-fold site of Hf, with 6 O at 2.05 to 2.27 Å. One Si lies 0.60 Å from a 7-fold site of Hf, with 5 O at 1.67 to 1.90 Å. A 3-fold site of O is empty, 1.22 Å from the O, 2.26 Å from the Mg and 2.38 Å from the Si."}}, {"method": "HSE06", "charge": -1, "stable_for_fermi_levels_eV": null, "net_spin_μB": 1, "structure": "One Mg lies on a 7-fold site of Hf, with 6 O at 2.05 to 2.30 Å. One Si lies 0.47 Å from a 7-fold site of Hf, with 5 O at 1.66 to 1.84 Å. Those two atoms are 4.25 Å apart. Its largest moments, in μB, are 0.53 on O and 0.44 on O.", "energy_eV": {"HSE06": 28895.85}, "of_which_Kumagai_Oba_correction_eV": 0.492}, {"method": "HSE06", "charge": -2, "stable_for_fermi_levels_eV": [1.63, 5.02], "net_spin_μB": 0, "structure": "One Mg lies on a 7-fold site of Hf, with 6 O at 1.99 to 2.20 Å. One Si lies 0.74 Å from a 7-fold site of Hf, with 4 O at 1.63 to 1.69 Å. Those two atoms are 3.11 Å apart.", "energy_eV": {"HSE06": 28897.175}, "of_which_Kumagai_Oba_correction_eV": 1.172, "nearest_atoms": ["Mg -0.38 -0.94 1.18", "Si 0.38 0.94 -1.18", "O 0.82 0.54 0.35", "O 1.05 -0.12 -2.25", "O -1.25 0.57 -1.00", "O 1.44 2.25 -1.29", "O 1.31 -1.97 1.37", "O 0.32 -0.13 2.98", "O -1.57 -2.39 2.22", "O -1.13 -2.18 -0.44", "O -2.01 0.32 1.92", "O -1.20 3.08 -0.34", "Hf 2.44 1.78 0.64", "O -1.27 0.16 -3.53"], "next_state_found": {"method": "HSE06", "higher_by_eV": {"HSE06": 0.07}, "net_spin_μB": 0, "structure": "One Si lies 0.57 Å from a 7-fold site of Hf, with 4 O at 1.62 to 1.71 Å. One Mg lies on a 7-fold site of Hf, with 7 O at 2.04 to 2.46 Å. Those two atoms are 2.87 Å apart."}}, {"method": "HSE06", "charge": -3, "stable_for_fermi_levels_eV": [5.02, 5.61], "net_spin_μB": 1, "structure": "One Mg lies on a 7-fold site of Hf, with 7 O at 2.04 to 2.35 Å and 1 Si at 2.80 Å. One Si lies 0.70 Å from a 7-fold site of Hf, with 3 O at 1.64 to 1.67 Å and 1 Mg at 2.80 Å. Those two atoms are 2.80 Å apart. Its largest moments, in μB, are 0.60 on Si.", "energy_eV": {"HSE06": 28902.197}, "of_which_Kumagai_Oba_correction_eV": 1.962, "nearest_atoms": ["Mg -0.92 0.30 -1.01", "Si 0.92 -0.30 1.01", "O -0.25 0.85 1.00", "O 0.78 -0.85 -0.55", "O 0.36 -1.58 1.93", "O 0.27 1.82 -1.68", "O -1.58 -1.16 -2.39", "O -2.52 1.45 0.06", "O -2.11 1.41 -2.65", "O -2.05 -1.31 0.27", "O 3.31 -1.37 0.10", "O 2.77 1.54 -0.04", "O 2.29 1.45 2.78", "O 2.80 -1.29 3.01"], "next_state_found": {"method": "HSE06", "higher_by_eV": {"HSE06": 0.27}, "net_spin_μB": 1, "structure": "One Mg lies on a 7-fold site of Hf, with 7 O at 2.00 to 2.56 Å. One Si lies 0.67 Å from a 7-fold site of Hf, with 3 O at 1.64 to 1.70 Å. Those two atoms are 3.62 Å apart. Its largest moments, in μB, are 0.60 on Si."}}, {"method": "HSE06", "charge": -4, "stable_for_fermi_levels_eV": [5.61, 5.69], "net_spin_μB": 0, "structure": "One Mg lies on a 7-fold site of Hf, with 7 O at 2.05 to 2.39 Å and 1 Si at 2.84 Å. One Si lies 0.56 Å from a 7-fold site of Hf, with 3 O at 1.73 to 1.79 Å and 1 Mg at 2.84 Å. Those two atoms are 2.84 Å apart.", "energy_eV": {"HSE06": 28907.803}, "of_which_Kumagai_Oba_correction_eV": 2.995, "nearest_atoms": ["Mg -0.95 0.24 -1.02", "Si 0.95 -0.24 1.02", "O -0.44 0.78 0.94", "O 0.69 -0.90 -0.59", "O 0.24 -1.63 1.90", "O 0.19 1.81 -1.73", "O -1.67 -1.17 -2.44", "O -2.16 -1.33 0.21", "O -2.68 1.46 0.01", "O -2.20 1.41 -2.70", "O 2.27 1.51 2.80", "O 3.31 -1.41 -0.01", "O 2.76 1.60 -0.13", "O 2.75 -1.33 3.01"], "next_state_found": {"method": "HSE06", "higher_by_eV": {"HSE06": 0.08}, "net_spin_μB": 0, "structure": "One Mg lies on a 7-fold site of Hf, with 6 O at 2.01 to 2.25 Å. One Si lies 0.57 Å from a 7-fold site of Hf, with 3 O at 1.73 to 1.85 Å. Those two atoms are 3.58 Å apart."}}, {"method": "HSE06", "charge": -5, "stable_for_fermi_levels_eV": null, "net_spin_μB": 1, "structure": "One Mg lies on a 7-fold site of Hf, with 6 O at 2.01 to 2.24 Å. One Si lies 0.60 Å from a 7-fold site of Hf, with 3 O at 1.73 to 1.82 Å. Those two atoms are 3.58 Å apart. Its largest moments, in μB, are 0.27 on Hf.", "energy_eV": {"HSE06": 28914.169}, "of_which_Kumagai_Oba_correction_eV": 4.065}], "search": {"charges_tried": [-6, -5, -4, -3, -2, -1, 0, 1], "r2SCAN_relaxations_in_the_small_cell": 475, "r2SCAN_relaxations_in_the_main_cell": 39, "HSE06_relaxations": 39}, "host_crystal": {"lattice": "relaxed in r²SCAN", "primitive_cell_Å": ["5.1140 0.0000 -0.0063", "0.0000 5.1815 0.0000", "-0.8642 0.0000 5.2243"], "atoms_Å": ["Hf 0.8923 0.2168 1.5230", "Hf 3.3574 4.9648 3.6950", "Hf 3.7896 2.8075 1.0828", "Hf 0.4602 2.3740 4.1351", "O -0.1845 3.8465 2.7241", "O 4.4343 1.3350 2.4938", "O 4.0022 1.2557 5.1060", "O 0.2476 3.9258 0.1120", "O 1.6318 0.8613 3.4243", "O 2.6180 4.3202 1.7937", "O 2.1859 3.4521 4.4058", "O 2.0639 1.7294 0.8121"], "static_permittivity_in_r2SCAN_xx_yy_zz": [19.8, 18.3, 15.0], "supercells": {"small": {"atoms": 96, "nearest_image_Å": 10.6}, "main": {"atoms": 144, "nearest_image_Å": 12.4, "matrix": [[-1, 2, -1], [1, 2, 1], [2, -1, -1]], "k_point": [0.23, -0.23, -0.208]}, "large": {"atoms": 288, "nearest_image_Å": 15.9}}}, "notes_on_the_results": {"notes_with_values_in_HSE06_unless_they_name_another_method": ["Mg_Hf–Si_Hf(+1) has more of the host's atoms off their sites than at -2, so its further carriers may be held by the rearranged host as much as by the defect.", "Mg_Hf–Si_Hf(+1) wasn't searched in full, and its shape wasn't carried to further charges.", "Mg_Hf–Si_Hf(0) has more of the host's atoms off their sites than at -2, so its further carriers may be held by the rearranged host as much as by the defect.", "Mg_Hf–Si_Hf(-3) has more electrons than such parts usually hold, near the conduction band, so some may be the host's own.", "Mg_Hf–Si_Hf(-4) has more electrons than such parts usually hold, near the conduction band, so some may be the host's own.", "Mg_Hf–Si_Hf(-4) has a charge correction of 3.0 eV, so its energy is less sure.", "The search of Mg_Hf–Si_Hf(+1) was cut short, or few of its relaxations ended as this defect, so a lower state may be missing.", "Mg_Hf(+2) has more bonds between the host's anions than at -2, so its further holes may be held by the rearranged host as much as by the defect.", "Mg_Hf(+1) has more bonds between the host's anions than at -2, so its further holes may be held by the rearranged host as much as by the defect.", "Mg_Hf(+1) has a state in which atoms of the host have joined or left their sites to take the further holes, which isn't counted. It would lie under the less positive charges for a Fermi level below 0.79 eV. The state that is given lies 0.19 eV above it.", "Mg_Hf(+2) has a state in which atoms of the host have joined or left their sites to take the further holes, which isn't counted. It would lie under the less positive charges for a Fermi level below 0.81 eV. The state that is given lies 0.86 eV above it.", "Si_Hf(-2) has more electrons than such parts usually hold, near the conduction band, so some may be the host's own.", "In HSE06 the host traps a hole by itself, 0.10 eV from the band's edge, so a further one that a defect holds no more than 0.05 eV deeper isn't counted."]}, "run_times": ["search of many r²SCAN relaxations, four at a time, in the small cell, 11 runs (96 atoms): 1,080 to 3,879 s each on 16 vCPUs (AMD EPYC).", "r²SCAN relaxation, in the main cell, 41 runs: 79 to 588 s each on 8 vCPUs (AMD EPYC, Intel Xeon).", "HSE06 band edges, in the primitive cell (12 atoms): 17 s on 32 vCPUs (AMD EPYC).", "r²SCAN band edges, in the primitive cell, 2 runs (12 atoms): 8 to 42 s each on 32 vCPUs (AMD EPYC).", "HSE06 relaxation, in the main cell, 40 runs: 7 to 49 s each on one H100.", "r²SCAN relaxation, in the large cell: 94 s on 32 vCPUs (AMD EPYC).", "r²SCAN relaxation, in the large cell, 4 runs: 7 to 11 s each on one H100.", "PBE0 relaxation, in the main cell, 5 runs: 6 to 9 s each on one H100.", "PBE0 band edges, in the primitive cell (12 atoms): 15 s on 32 vCPUs (AMD EPYC)."]}